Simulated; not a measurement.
{"formula": "AgVF6", "space_group": "C2/m", "property": "Seebeck coefficient against doping and temperature", "of": {"carriers": "holes"}, "method": {"name": "Boltzmann equation at a constant relaxation time, on r²SCAN's bands with spin–orbit coupling", "program": "The DFT code and BoltzTraP2 26.3.1", "known_error": "In our only tests with gaps over 1 eV in r²SCAN, on three oxides and TiCoSb, whose gaps reach 2.2 eV, it fell short of all 14 measured coefficients, typically by a third."}, "notes": ["BoltzTraP2 interpolated the bands from 244 k-points that symmetry leaves distinct, and misses further points near the edges by about 1 meV.", "Each mass is that of one parabolic band with as many holes and the same conductivity or Seebeck coefficient. Those are of the holes alone, and count the undoped crystal's own among them.", "While one sign of carrier conducts, the coefficient depends on how the relaxation time changes with energy, and not on its length. The second set of values has scattering in proportion to the density of states, which in doped crystals missed measurements by more, nearly always falling short, and sometimes had the wrong sign.", "Doping only moves the Fermi level in the static crystal's bands, which is crude at 10²¹ per cm³. Phonon drag and polarons are left out, and whether the crystal can be so doped or so heated isn't calculated.", "The remaining notes are on the crystal's structure and ground state.", "r²SCAN puts Cu's and Ag's filled d levels too high, so such a compound's gap is typically 1 to 2 eV too narrow, and can close."], "caution": "Some of these results are doubtful; see the notes after them.", "structure": {"cell": {"a": 8.079, "b": 6.165, "c": 5.184, "beta": 116.81}, "sites": [["Ag", "2a", 0, 0, 0], ["V", "2d", 0, 0.5, 0.5], ["F", "4i", 0.271, 0, 0.4714], ["F", "8j", 0.0702, 0.2954, 0.7736]], "relaxed_in": "r²SCAN", "starting_structure": "a calculated one, made by putting other elements into a structure from the Materials Project or the Crystallography Open Database and relaxing it with the learned potential PET-OMat"}, "values": {"net_doping_per_cm3": [1e+18, 1e+19, 1e+20, 1e+21], "seebeck_coefficient_microvolt_per_K": {"300 K": [694, 496, 302, 136], "600 K": [798, 602, 405, 215], "900 K": [544, 592, 449, 254]}, "seebeck_coefficient_with_scattering_by_density_of_states_microvolt_per_K": {"300 K": [612, 414, 223, 55], "600 K": [719, 523, 326, 138], "900 K": [559, 549, 386, 194]}, "seebeck_coefficient_by_axis_microvolt_per_K": {"best conducting": {"300 K": [693, 495, 301, 136], "600 K": [795, 599, 402, 211], "900 K": [571, 594, 442, 247]}, "second": {"300 K": [692, 494, 299, 129], "600 K": [790, 593, 396, 205], "900 K": [604, 600, 439, 243]}, "third": {"300 K": [767, 571, 389, 275], "600 K": [915, 744, 546, 349], "900 K": [197, 534, 554, 357]}}, "conductivity_over_relaxation_time_1e18_per_ohm_m_s": {"300 K": [0.011, 0.11, 1.1, 9.0], "600 K": [0.0069, 0.068, 0.67, 6.1], "900 K": [0.032, 0.061, 0.47, 4.4]}, "conductivity_over_relaxation_time_by_axis_1e18_per_ohm_m_s": {"best conducting": {"300 K": [0.018, 0.18, 1.8, 15], "600 K": [0.011, 0.11, 1.1, 9.7], "900 K": [0.049, 0.095, 0.75, 6.9]}, "second": {"300 K": [0.015, 0.15, 1.5, 12], "600 K": [0.0087, 0.086, 0.85, 7.5], "900 K": [0.037, 0.072, 0.57, 5.3]}, "third": {"300 K": [0.00047, 0.0047, 0.046, 0.51], "600 K": [0.00082, 0.0081, 0.081, 0.87], "900 K": [0.01, 0.015, 0.1, 1.1]}}, "undoped_seebeck_coefficient_microvolt_per_K": {"600 K": 724, "900 K": 526}, "undoped_seebeck_coefficient_with_scattering_by_density_of_states_microvolt_per_K": {"600 K": 800, "900 K": 553}, "undoped_seebeck_coefficient_by_axis_microvolt_per_K": {"best conducting": {"600 K": 780, "900 K": 558}, "second": {"600 K": 862, "900 K": 597}, "third": {"600 K": -211, "900 K": 138}}, "undoped_conductivity_over_relaxation_time_1e18_per_ohm_m_s": {"600 K": 0.00069, "900 K": 0.03}, "undoped_conductivity_over_relaxation_time_by_axis_1e18_per_ohm_m_s": {"best conducting": {"600 K": 0.0011, "900 K": 0.046}, "second": {"600 K": 0.00081, "900 K": 0.034}, "third": {"600 K": 0.00018, "900 K": 0.0099}}, "undoped_carriers_of_each_sign_per_cm3": {"600 K": 8.7e+16, "900 K": 5.5e+18}, "fermi_level_below_the_valence_band_top_eV": {"300 K": [-0.14, -0.08, -0.02, 0.06], "600 K": [-0.36, -0.24, -0.12, 0.0], "900 K": [-0.47, -0.41, -0.25, -0.06]}, "conductivity_mass_in_electron_masses": {"300 K": [2.5, 2.5, 2.6, 3.1], "600 K": [4.1, 4.1, 4.2, 4.7], "900 K": [5.9, 5.9, 6.0, 6.4]}, "seebeck_mass_in_electron_masses": {"300 K": [4.7, 4.7, 4.8, 5.3], "600 K": [5.4, 5.4, 5.4, 5.5], "900 K": [5.1, 5.1, 5.1, 5.0]}, "highest_power_factor_over_relaxation_time_1e10_W_per_m_K2_s": {"300 K": 17, "600 K": 28, "900 K": 29}, "doping_at_that_power_factor_per_cm3": {"300 K": 1e+21, "600 K": 1e+21, "900 K": 1e+21}, "seebeck_coefficient_at_that_power_factor_microvolt_per_K": {"300 K": 138, "600 K": 215, "900 K": 254}, "gap_of_these_bands_eV": 1.04}, "ground_state": {"method": "r²SCAN", "program": "dft", "energy_above_hull_meV_per_atom": 9, "magnetic_order": "none"}, "notes_on_the_results": {"notes": ["The undoped crystal's own electrons and holes change the coefficient by 10 μV/K or more up to 10¹⁹ per cm³ at 900 K, and the second set's often at heavier doping and lower temperature too. Those values hang on the gap, and on giving electrons and holes the same relaxation time. r²SCAN usually makes a gap too narrow. HSE06 gives these bands a gap of 2.10 eV.", "The bands have a gap of 1.04 eV, against a gap of 1.10 eV without spin–orbit coupling.", "Within 0.3 eV of their top, the valence bands have maxima at the zone-boundary point k = (1, 0, −0.5) (one valley), at the zone-boundary point k = (0.5, 0.5, 0) (one valley, 0.09 eV lower), at the zone-boundary point k = (1, 0, −0.5) (one valley, 0.19 eV lower), at the zone-boundary point k = (0.5, 0.5, 0) (2 valleys, 0.19 eV lower) and further off at other points. Here k is in the reciprocal axes of the conventional cell. Valleys with a barrier of under 15 meV between them count as one.", "The undoped values hang on the gap, and the coefficient above all on the assumption that electrons and holes have the same relaxation time. At 600 K they hold only for a perfect crystal, since a real one's defects can outnumber so few carriers. At 600 K the coefficient can be tens of μV/K off, since the sums count no state over 18 kT from the Fermi level. At 300 K the gap is too wide for the sums to give them.", "The values without an axis are for grains of all orientations side by side. In so low a symmetry the axes are the conductivity's principal ones, which are found anew at each doping and temperature. It can conduct under 5% as well along the third as it does at best, so the coefficient there is of little use, and a few carriers of the other sign can set it.", "The highest power factor is sought among the dopings of 10¹⁷ to 10²¹ per cm³ that give the coefficient the carriers' own sign, and leave the Fermi level within 0.5 eV of the gap. At 600 and 900 K it is still rising at one of those limits.", "The remaining notes are on the crystal's structure and ground state.", "The crystal's relaxation moved far from the starting structure.", "The crystal lies 9 meV per atom above another structure of this formula, one from Alexandria in space group R-3."]}, "run_times": {"this_property": ["r²SCAN+SOC single point with band energies, 2 runs (8 atoms, 80 k-points): 9 s (bands at 180 k-points) and 11 s (bands at 100 k-points) on 16 vCPUs (AMD EPYC).", "BoltzTraP2, band interpolation and Boltzmann transport (8 atoms, 8 bands, 244 irreducible k-points): 5 s on 4 vCPUs (Intel Xeon).", "BoltzTraP2, band interpolation and search for valleys (8 atoms, 8 bands, 244 irreducible k-points): 2 s on 4 vCPUs (Intel Xeon).", "Together these used 5.8 vCPU-minutes."]}}